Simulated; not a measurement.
{"material": "amorphous SiO₂/largely crystalline HfO₂ with an oxide layer of 50% Po and 50% Ti", "family": "dipole layers between amorphous silica and largely crystalline hafnia", "design": {"dopant": "Po", "codopant": "Ti", "share": 50}, "added_cations_1e14_per_cm2": {"Po": 3.63, "Ti": 3.63}, "method": "Learned potentials made this structure. NEP89 quenched the two films, and PET-MAD relaxed them, and then, with every mass set to 25 u, melted the middle of the stack at 5000 K, held it at 3200 K for 4.5 ps, cooled it to 1400 K in 9 ps and then to 100 K, and relaxed it. r²SCAN at 500 eV (PAW, Γ point, dipole correction) then relaxed it for up to 12 steps, towards 0.12 eV/Å. Atoms tagged 0 stayed where the potentials put them, and those tagged 2 moved as one body. The undoped stacks' and crystalline oxides' values were calculated beforehand in the DFT code, with the same PAW files. A threshold shift is the vacuum step of a blank, which is the same stack with a layer of HfO₂, less this stack's.", "check_against_measurements": "This method missed its check: for six elements, differences between mean shifts were 0.32 V off, where 0.25 was allowed and predicting no change gives 0.44. That supports a large change's direction, and not its size. The other quantities are unchecked. No measured shift was compared for Po. Measured with Ti alone, in other stacks: about +0.25 V for 1 nm of its oxide (Maeng et al., Applied Physics Letters 96, 082905, 2010).", "limits": "There is no silicon channel, gate metal or fixed charge, and the layer was put at the interface by hand. The potentials have no explicit long-range electrostatics. PET-MAD's energies favour large dipoles more than r²SCAN's do, so it probably exaggerates differences between layers. The slab's free faces can set its gap. The melt's height is fixed by an assumed volume for each oxide, which the added thickness mostly repeats.", "note": "This is one small glass. Its step scatters from glass to glass by 0.6 to 1.2 V, depending on the layer, so only the mean of many is a prediction. A state's shares are as the DFT code divides it among the atoms, and another division would give other shares.", "zero_of_the_shifts": "The blank only adds HfO₂ to HfO₂, which should shift nothing, yet its vacuum step lies 0.26 ± 0.05 V from that of the stack with no layer, for an unknown cause. So the zero of these shifts is unsure by about that much, and those from the blank were mostly more negative than the measured ones.", "threshold_shift_of_all_cells_V": {"mean": -0.823, "standard_error": 0.069, "cells": 125, "mean_from_the_stack_with_no_layer": -0.55}, "r2SCAN": {"vacuum_step_hafnia_less_silica_eV": -0.871, "slab_gap_eV": 3.073, "highest_filled_state_shares": {"Si": 0.0, "O": 0.86, "Hf": 0.02, "Ti": 0.02, "Po": 0.1}, "lowest_empty_state_shares": {"Si": 0.0, "O": 0.2, "Hf": 0.04, "Ti": 0.75, "Po": 0.01}, "threshold_shift_V": 0.019, "largest_force_left_eV_per_angstrom": 4.042, "dopants": {"Po": {"effective_coordination_number": 3.67, "oxygen_bond_angstrom": 2.071, "share_of_its_oxygens_on_Si": 0.0, "share_of_its_oxygens_on_Hf": 0.64}, "Ti": {"effective_coordination_number": 4.76, "oxygen_bond_angstrom": 1.907, "share_of_its_oxygens_on_Si": 0.12, "share_of_its_oxygens_on_Hf": 0.53}}, "Si_O_Si_bridges": 48, "oxygens_on_one_Si": 1, "O_O_bonds": 0}, "structure_from_the_learned_potentials": {"cell_angstrom": [10.5, 10.5, 29.0], "elements": "Si O Si O O O O O O Si O O O O Si Si O Si O Si O O O O Si O Si Si O O Si O O Si Si Si O O O Si O Si O O O Si Si Si Si O O O O O O O O O O O Si Si O O Si O O Si O O O O O O O Hf Hf O O Hf O O O Hf O O Hf O Hf O O Hf O Hf O O Hf Hf O O Hf O O Hf O O O O Hf Hf Hf O O O O O Hf O Hf O O O O O O O O Hf Hf O O O Hf Hf Hf O O O O O O Hf Hf O O O O Ti Po O O O O O Ti O O O O Po O O Po O O Ti Po Ti", "tags": "000101000011010100011110011110011111011001010010000110010001110111100011112121111121212121212111112212112121222211122122222112111221221212221222111111111111111111111111", "positions_angstrom": [[9.522, 5.212, 6.327], [1.116, 10.161, 7.538], [8.882, 2.516, 6.32], [0.219, 3.421, 11.67], [2.77, 6.05, 5.495], [8.187, 3.002, 12.309], [8.828, 3.955, 5.544], [6.67, 3.954, 8.893], [2.35, 8.626, 5.613], [1.227, 9.735, 5.948], [0.423, 7.541, 12.386], [9.167, 5.526, 12.402], [7.623, 1.512, 6.053], [4.591, 8.315, 9.958], [9.323, 7.994, 6.267], [3.386, 4.428, 9.068], [2.025, 3.406, 5.232], [4.542, 7.228, 8.778], [2.175, 1.933, 7.283], [2.669, 0.414, 11.064], [8.605, 1.22, 10.433], [0.766, 1.878, 9.431], [2.318, 7.958, 15.708], [5.944, 7.46, 7.959], [6.15, 8.318, 6.579], [9.299, 1.304, 14.715], [9.416, 7.082, 11.928], [10.272, 8.046, 9.325], [2.778, 0.301, 9.439], [8.635, 5.38, 7.695], [1.447, 2.0, 5.826], [7.372, 9.456, 10.46], [6.204, 2.092, 10.826], [7.226, 9.234, 12.082], [9.239, 4.074, 11.643], [1.33, 2.877, 10.621], [1.71, 0.561, 5.105], [4.275, 3.119, 9.395], [4.063, 10.324, 11.64], [3.375, 7.465, 6.063], [9.518, 6.581, 5.485], [7.568, 1.665, 11.604], [7.717, 8.217, 6.159], [4.246, 5.764, 9.43], [3.365, 7.484, 7.688], [2.111, 4.739, 6.209], [1.578, 8.268, 11.503], [8.258, 4.146, 8.67], [6.875, 0.624, 7.22], [3.033, 4.495, 7.504], [9.944, 7.774, 7.773], [7.372, 0.344, 12.621], [2.355, 1.939, 11.476], [5.924, 9.937, 6.672], [8.842, 2.826, 7.918], [9.9, 9.586, 9.677], [4.935, 7.755, 5.608], [0.576, 4.932, 6.707], [10.242, 9.147, 5.579], [1.289, 7.863, 9.926], [8.477, 10.317, 9.626], [5.802, 2.656, 9.346], [5.98, 1.523, 8.212], [9.349, 7.112, 10.298], [4.404, 8.733, 11.496], [8.918, 4.333, 10.101], [8.358, 8.16, 12.531], [1.67, 0.915, 8.435], [10.326, 1.927, 5.949], [8.086, 10.448, 8.065], [2.056, 4.19, 9.979], [3.09, 7.885, 12.007], [3.102, 8.985, 18.24], [5.008, 7.949, 16.875], [1.496, 4.661, 23.89], [7.061, 7.709, 16.2], [8.501, 6.106, 22.36], [3.093, 1.756, 14.654], [8.555, 9.0, 19.799], [10.3, 7.844, 19.813], [10.263, 1.01, 18.297], [1.449, 1.23, 20.241], [6.744, 2.271, 21.884], [10.24, 2.503, 19.751], [1.489, 2.218, 23.828], [4.568, 3.85, 16.218], [3.244, 3.514, 23.467], [1.537, 6.389, 20.19], [6.746, 3.52, 23.471], [1.446, 3.754, 20.14], [4.999, 9.912, 23.887], [3.132, 2.632, 19.689], [10.243, 7.513, 21.869], [3.355, 7.646, 19.765], [8.493, 1.183, 20.168], [2.587, 3.463, 17.867], [1.677, 10.345, 18.744], [4.954, 9.927, 18.05], [6.749, 10.24, 22.074], [8.502, 9.918, 23.885], [6.797, 2.622, 19.676], [3.249, 4.984, 22.075], [3.63, 0.857, 18.924], [6.739, 7.607, 19.687], [10.245, 10.24, 22.063], [10.269, 3.878, 18.271], [3.244, 2.263, 21.879], [8.464, 3.732, 19.971], [4.999, 0.855, 22.365], [10.249, 8.767, 23.453], [1.496, 0.852, 22.352], [10.238, 2.267, 21.873], [9.0, 7.439, 15.822], [0.942, 5.739, 16.379], [0.207, 8.96, 18.062], [8.497, 2.225, 23.836], [4.999, 6.103, 22.364], [2.298, 4.339, 14.812], [3.25, 8.766, 23.457], [6.759, 7.519, 21.878], [3.252, 7.512, 21.874], [3.251, 10.236, 22.066], [4.993, 4.664, 23.895], [10.228, 6.486, 18.314], [6.487, 0.864, 18.711], [1.498, 7.47, 23.822], [4.975, 3.2, 20.005], [1.386, 5.074, 18.554], [8.592, 5.098, 18.422], [8.508, 7.475, 23.835], [6.748, 4.991, 22.081], [0.702, 2.656, 15.987], [8.497, 0.859, 22.358], [1.498, 6.098, 22.356], [0.288, 7.831, 16.424], [4.992, 2.221, 23.841], [8.494, 6.406, 20.234], [5.004, 7.471, 23.833], [8.498, 4.669, 23.892], [10.248, 4.985, 22.071], [5.054, 6.434, 20.232], [6.754, 8.768, 23.463], [10.244, 3.515, 23.463], [1.5, 9.912, 23.878], [5.082, 8.901, 19.855], [8.515, 0.238, 16.786], [1.517, 9.898, 11.631], [7.665, 0.501, 15.084], [3.769, 6.518, 16.173], [0.261, 9.676, 15.429], [6.482, 1.781, 15.357], [7.196, 6.53, 18.011], [1.841, 0.565, 16.741], [6.983, 3.697, 17.861], [8.21, 10.451, 18.648], [7.029, 9.298, 14.927], [4.501, 10.463, 16.181], [3.072, 6.288, 18.13], [1.534, 8.928, 20.222], [6.57, 3.914, 15.81], [5.77, 8.562, 12.338], [6.919, 9.059, 17.949], [0.055, 4.38, 15.132], [8.809, 4.651, 16.296], [6.104, 6.095, 15.414], [2.854, 3.07, 15.896], [2.842, 10.285, 15.125], [10.315, 0.794, 16.192]]}, "structure_after_r2SCAN": {"cell_angstrom": [10.5, 10.5, 29.0], "elements": "Si O Si O O O O O O Si O O O O Si Si O Si O Si O O O O Si O Si Si O O Si O O Si Si Si O O O Si O Si O O O Si Si Si Si O O O O O O O O O O O Si Si O O Si O O Si O O O O O O O Hf Hf O O Hf O O O Hf O O Hf O Hf O O Hf O Hf O O Hf Hf O O Hf O O Hf O O O O Hf Hf Hf O O O O O Hf O Hf O O O O O O O O Hf Hf O O O Hf Hf Hf O O O O O O Hf Hf O O O O Ti Po O O O O O Ti O O O O Po O O Po O O Ti Po Ti", "tags": "000101000011010100011110011110011111011001010010000110010001110111100011112121111121212121212111112212112121222211122122222112111221221212221222111111111111111111111111", "positions_angstrom": [[9.522, 5.212, 6.327], [1.116, 10.161, 7.538], [8.882, 2.516, 6.32], [0.242, 3.353, 11.664], [2.77, 6.05, 5.495], [8.158, 3.091, 12.232], [8.828, 3.955, 5.544], [6.67, 3.954, 8.893], [2.35, 8.626, 5.613], [1.227, 9.735, 5.948], [0.538, 7.507, 12.329], [9.32, 5.477, 12.377], [7.623, 1.512, 6.053], [4.66, 8.334, 9.934], [9.323, 7.994, 6.267], [3.376, 4.439, 9.067], [2.025, 3.406, 5.232], [4.542, 7.228, 8.778], [2.175, 1.933, 7.283], [2.729, 0.426, 11.022], [8.562, 1.29, 10.333], [0.769, 1.864, 9.431], [2.751, 8.082, 15.152], [5.944, 7.46, 7.959], [6.15, 8.318, 6.579], [9.695, 1.516, 14.202], [9.529, 7.025, 11.86], [10.306, 8.07, 9.31], [2.816, 0.315, 9.401], [8.635, 5.38, 7.695], [1.447, 2.0, 5.826], [7.409, 9.53, 10.742], [6.153, 2.137, 10.812], [7.313, 9.255, 12.52], [9.289, 4.06, 11.586], [1.36, 2.86, 10.6], [1.71, 0.561, 5.105], [4.258, 3.127, 9.354], [4.13, 10.351, 11.592], [3.375, 7.465, 6.063], [9.518, 6.581, 5.485], [7.554, 1.745, 11.516], [7.717, 8.217, 6.159], [4.229, 5.776, 9.441], [3.365, 7.484, 7.688], [2.111, 4.739, 6.209], [1.657, 8.293, 11.45], [8.258, 4.146, 8.67], [6.875, 0.624, 7.22], [3.033, 4.495, 7.504], [9.944, 7.774, 7.773], [7.449, 0.563, 12.637], [2.415, 1.949, 11.437], [5.924, 9.937, 6.672], [8.842, 2.826, 7.918], [9.849, 9.572, 9.702], [4.935, 7.755, 5.608], [0.576, 4.932, 6.707], [10.242, 9.147, 5.579], [1.352, 7.951, 9.866], [8.4, 10.286, 9.697], [5.782, 2.666, 9.324], [5.98, 1.523, 8.212], [9.491, 7.012, 10.237], [4.502, 8.753, 11.472], [8.992, 4.337, 10.056], [8.417, 7.977, 12.433], [1.67, 0.915, 8.435], [10.326, 1.927, 5.949], [8.086, 10.448, 8.065], [2.041, 4.2, 9.969], [3.164, 7.91, 11.947], [3.594, 9.146, 17.674], [5.451, 8.142, 16.221], [1.977, 4.829, 23.315], [7.515, 7.836, 15.655], [8.982, 6.274, 21.785], [3.601, 1.888, 14.101], [9.04, 9.17, 19.222], [10.788, 7.993, 19.244], [10.655, 1.158, 17.7], [1.909, 1.399, 19.645], [7.225, 2.438, 21.309], [10.708, 2.666, 19.182], [1.971, 2.386, 23.252], [5.044, 4.009, 15.625], [3.726, 3.682, 22.891], [2.011, 6.557, 19.601], [7.227, 3.688, 22.896], [1.922, 3.922, 19.567], [5.48, 10.08, 23.312], [3.61, 2.795, 19.133], [10.724, 7.681, 21.294], [3.832, 7.801, 19.194], [8.983, 1.343, 19.599], [3.076, 3.636, 17.303], [2.156, 10.486, 18.189], [5.442, 10.122, 17.522], [7.23, 10.408, 21.498], [8.983, 10.086, 23.31], [7.282, 2.786, 19.119], [3.73, 5.152, 21.5], [4.11, 1.018, 18.382], [7.208, 7.768, 19.124], [10.727, 10.408, 21.488], [10.741, 4.04, 17.696], [3.725, 2.431, 21.304], [8.952, 3.896, 19.416], [5.48, 1.023, 21.79], [10.73, 8.935, 22.878], [1.978, 1.02, 21.777], [10.719, 2.435, 21.298], [9.452, 7.619, 15.26], [1.421, 5.872, 15.821], [0.683, 9.119, 17.499], [8.978, 2.393, 23.261], [5.48, 6.271, 21.788], [2.785, 4.48, 14.256], [3.732, 8.934, 22.882], [7.24, 7.686, 21.303], [3.734, 7.68, 21.299], [3.732, 10.404, 21.491], [5.474, 4.832, 23.32], [10.702, 6.654, 17.727], [6.998, 1.033, 18.143], [1.98, 7.638, 23.247], [5.456, 3.344, 19.438], [1.867, 5.226, 17.979], [9.07, 5.258, 17.87], [8.99, 7.642, 23.26], [7.229, 5.159, 21.506], [1.178, 2.758, 15.427], [8.978, 1.027, 21.783], [1.979, 6.266, 21.781], [0.747, 7.98, 15.858], [5.473, 2.389, 23.265], [8.97, 6.574, 19.645], [5.485, 7.639, 23.258], [8.979, 4.837, 23.316], [10.729, 5.153, 21.496], [5.533, 6.596, 19.635], [7.235, 8.936, 22.888], [10.726, 3.682, 22.887], [1.981, 10.08, 23.302], [5.56, 9.06, 19.294], [8.994, 0.172, 16.156], [1.583, 9.921, 11.612], [8.114, 0.702, 14.545], [4.199, 6.695, 15.586], [0.732, 9.835, 14.854], [7.046, 1.95, 15.1], [7.663, 6.697, 17.429], [2.32, 0.703, 16.209], [7.434, 3.918, 17.334], [8.721, 10.598, 18.077], [7.393, 9.38, 14.103], [5.054, 10.688, 15.646], [3.549, 6.454, 17.528], [2.012, 9.091, 19.664], [7.072, 4.101, 15.295], [5.766, 8.589, 12.436], [7.375, 9.211, 17.384], [0.55, 4.495, 14.617], [9.257, 4.776, 15.719], [6.645, 6.232, 14.889], [3.362, 3.229, 15.336], [3.386, 10.461, 14.633], [10.779, 0.908, 15.632]]}, "run_times": ["melt and quench of 2 cells with the learned potential PET-MAD, 64 runs (168 atoms): 2,137 to 4,847 s each on 4 vCPUs (AMD EPYC, Intel Xeon).", "r²SCAN relaxation, 127 runs (168 atoms): 443 to 2,405 s each on 16 vCPUs (AMD EPYC, Intel Xeon).", "HSE06 single point, 4 runs (168 atoms): 873 to 1,854 s each on 16 vCPUs (AMD EPYC, Intel Xeon)."]}